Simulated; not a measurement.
{"property": "hyperfine couplings of a paramagnetic defect, as ESR and ENDOR would see them", "host": "germanium", "formula": "Ge", "defect": "a vacancy of Ge next to an interstitial H", "symbol": "v_Ge–H_i", "charge": -2, "spin_S": "1/2", "method": "Every coupling is calculated by DFT, and not measured, in the plane-wave PAW program VASP 6.6.1 (a patched build), with the tensors as in Szász, Hornos, Marsman and Gali (Phys. Rev. B 88, 075202). Each is under its method's name: the screened hybrid HSE06; DD-PBE0, an unscreened hybrid with a share of 1/ε∞ = 0.065 of exact exchange (with ε∞ from HSE06 in our DFT code); the meta-GGA r²SCAN; or the GGA PBEsol. With less exact exchange a trapped carrier tends to spread further. The cell has 216 sites, on the measured lattice (at 298 K, doi:10.1107/S0021889875010965), with one mean-value k-point, a cutoff of 400 eV and the PAW files Ge_GW and H. The starting structure and the spin came from an earlier search over sites, shapes and spins, in r²SCAN and HSE06 in our DFT code. HSE06 relaxed it at that spin, aiming at forces under 0.05 eV/Å. Each method was then made self-consistent at that one structure and spin, from HSE06's orbitals. To show the one k-point's error, which is probably smaller in the hybrids, PBEsol was also run on a 2×2×2 Monkhorst–Pack mesh. It leaves out the frozen core's polarisation at Ge. No quadrupole coupling is given for Ge, as the field gradient there depends too much on the PAW file or on spin–orbit coupling. The calculation is scalar-relativistic, with no spin–orbit coupling, and so has no g shift and no orbital term. It has no vibrations either. Nuclear spins, moments and abundances are from EasySpin's table, after Stone (IAEA INDC(NDS)-0658 and 0650).", "lab_check": "For nuclei other than transition-metal guests' own, the method passed its check against 73 measured couplings of 45 centres: HSE06's median error in a coupling's size was 7%, with 65 within 30%. DD-PBE0's was 7%, r²SCAN's 10% and PBEsol's 19%. HSE06's median error in 16 measured quadrupole couplings' sizes was 8%, and 58 of 71 centres had the point group of their source's model. Signs weren't checked, and many of the measured values were read from abstracts or from others' tables. Another 8 measured centres have no finished calculation.", "known_error": "In tests in HSE06 on a few centres, the largest coupling of the atom with the most spin changed by up to 7% in a cell twice as large (5 centres, in SiC, AlN, Si₃N₄ and HfO₂), by up to 3% with a higher cutoff and finer grids (9 centres), and by under 1% when relaxed further (10). In the first two of those tests, weaker couplings changed by up to 11% and 6%. All of those were at the Γ point. For five more centres in smaller cells of InGaZnO₄, In₂O₃ and ZnO, three of them at a mean-value point, the higher cutoff and finer grids changed none by over 4%. In narrower gaps the spin reaches further, and the errors are larger: for Se⁺ in Si, in PBEsol, 512 sites on a mesh changed the nearest Si's coupling by about 20%, and a weaker one by over a factor of two. Each PAW file was tested on a few small radicals or free ions, against all-electron X2C in PySCF in the same functional, with the coupling's operator by our own code. Each isotope below has VASP's error in a for the worst test with s-like spin, and for the worst with pure p or d spin, whose a comes from polarisation alone, where there was such a test. Those errors are percentages of the all-electron HSE06 value, and a positive one lies on the side away from zero. With p or d spin, much of r²SCAN's and PBEsol's difference from HSE06 in a is this error in the core's treatment, so b and the atoms' spins compare the functionals more fairly. The field gradients weren't tested in that way. Quadrupole couplings of B, Zn, Ga, Ge and In may be somewhat off. Searching 61 defects again, with three times the random moves, found a lower state at 7 of their 183 stable charges (4%).", "definitions": "Couplings are for H = S·A·I, with the state's whole spin S, and include the sign of the isotope's magnetic moment. The isotropic part a is the contact term. The axial part b is half of the dipolar principal value of largest size, so an axial tensor has a + 2b along its axis and a − b across it. At g = 2, 28.0 MHz splits a line by 1 mT. Vzz is the electric field gradient's principal value of largest size, and η is |Vxx − Vyy|/|Vzz|. In the methods other than HSE06, b and Vzz are from the principal values whose axes lie nearest to HSE06's. An atom's spin is the net spin, in electrons, of all the space that is nearer to it than to any other atom, so a vacancy's is shared among its neighbours. The parts by angular momentum are those within its PAW sphere, which misses much of a diffuse orbital and can take in some of a neighbour's. Places are in Å from the defect's middle. They and the axes are in the Cartesian frame of the primitive cell below. A small v is a vacancy.", "notes": ["In HSE06 16% of the net spin lies on the half of the cell's atoms that are furthest from the defect and from its main spins, so its couplings probably depend on the cell's size.", "In PBEsol on the mesh a level is partly filled, or a filled one lies above an empty one, so there the state isn't a gapped ground state at this spin.", "In PBEsol the largest coupling of the atom with the most spin differs between the one k-point and the mesh by 23% of the larger, so the other methods' values may be rough too."], "structure_in_HSE06": {"in_words": "One H lies between the sites, with 1 Ge at 1.55 Å. A 4-fold site of Ge is empty, 1.03 Å from the H.", "atoms_as_element_x_y_z_spin": ["H -0.29 0.33 0.27 0.03", "Ge -1.20 1.17 1.20 0.00", "Ge 1.46 0.78 -1.45 0.00", "Ge 1.45 -1.59 0.83 0.16", "Ge -0.82 -1.60 -1.44 0.16", "Ge -2.57 2.53 -0.27 0.00", "Ge 0.29 2.52 2.58 0.00", "Ge -2.55 -0.34 2.56 0.00"]}, "spin_on_all_atoms_by_element": {"HSE06": {"Ge": 0.97, "H": 0.03}, "DD-PBE0": {"Ge": 0.98, "H": 0.02}, "r²SCAN": {"Ge": 0.98, "H": 0.02}, "PBEsol": {"Ge": 0.98, "H": 0.02}, "PBEsol on the mesh": {"Ge": 0.98, "H": 0.02}}, "isotopes": {"¹H": {"I": "1/2", "γ/2π_MHz/T": 42.577, "natural_abundance_percent": 99.9885, "tests_on_radicals": {"with s-like spin": {"all_electron_a_in_HSE06_MHz": 1440, "VASP's_error_percent": {"HSE06": 0, "r²SCAN": 1, "PBEsol": 0}}}}, "⁷³Ge": {"I": "9/2", "γ/2π_MHz/T": -1.49, "Q_barn": -0.19, "natural_abundance_percent": 7.73, "tests_on_radicals": {"with s-like spin": {"all_electron_a_in_HSE06_MHz": -209, "VASP's_error_percent": {"HSE06": 1, "r²SCAN": -2, "PBEsol": 1}}, "with pure p spin": {"all_electron_a_in_HSE06_MHz": -60.2, "VASP's_error_percent": {"HSE06": -3, "r²SCAN": -14, "PBEsol": 0}}, "VASP's_error_in_b_in_HSE06_percent": 1}}}, "about_the_shells": "No symmetry was imposed on the runs. The approximate point group has those of the crystal's operations that keep the nearby atoms within 0.07 Å (0.2 Å in a flexible network, if its bonds match), and the main spins and their couplings within 15%, in HSE06 or on a mesh if one was run. Spins and tensors are averaged over it, since the supercell and its k-point often have less symmetry than the defect. Where they split like nuclei by more than that, the group found is too low. A shell is the nuclei of one element that lie about as far from the defect's middle and whose principal values match within about 5% of the largest, by symmetry or by chance. Its values are their mean, and its place, neighbours and axis are those of one of them. Only the defect's own atoms, those with the most spin and the most strongly coupled are given, and none that lies nearly as close to the defect's image in the next cell. The values are for one frozen structure, whose spin can be gathered on fewer atoms than ESR finds. A real centre that hops or tunnels between like distortions shows their average, and one on another of the host's sites may differ.", "approximate_point_group": "Cs", "shells": [{"nucleus": "¹H", "count": 1, "role": "the defect's own", "place_Å": "-0.28 0.33 0.27", "from_the_nearest_atom_with_the_most_spin_Å": 2.64, "neighbours": "1 Ge at 1.55 Å", "spin_on_each_atom": {"HSE06": 0.027, "DD-PBE0": 0.021, "r²SCAN": 0.024, "PBEsol": 0.018, "PBEsol on the mesh": 0.018}, "isotropic_a_MHz": {"HSE06": -0.96, "DD-PBE0": -1.03, "r²SCAN": -0.41, "PBEsol": -0.77, "PBEsol on the mesh": -0.81}, "axial_b_MHz": {"HSE06": -1.58, "DD-PBE0": -1.24, "r²SCAN": -1.44, "PBEsol": -1.03, "PBEsol on the mesh": -0.41}, "principal_values_in_HSE06_MHz": [-4.12, 0.76, 0.47], "axis_of_b_in_HSE06": "0.63 0.46 -0.63"}, {"nucleus": "⁷³Ge", "count": 2, "role": "the one with the most spin in HSE06", "place_Å": "-0.82 -1.60 -1.44", "neighbours": "3 Ge at 2.47 to 2.54 Å and 1 H at 2.64 Å", "spin_on_each_atom": {"HSE06": 0.159, "DD-PBE0": 0.127, "r²SCAN": 0.144, "PBEsol": 0.108, "PBEsol on the mesh": 0.088}, "spin_in_its_sphere_in_HSE06": {"s": 0.046, "p": 0.065}, "isotropic_a_MHz": {"HSE06": -173, "DD-PBE0": -135, "r²SCAN": -154, "PBEsol": -115, "PBEsol on the mesh": -88.7}, "axial_b_MHz": {"HSE06": -6.93, "DD-PBE0": -5.31, "r²SCAN": -6.44, "PBEsol": -4.34}, "principal_values_in_HSE06_MHz": [-187, -167, -165], "axis_of_b_in_HSE06": "0.55 0.58 0.59"}, {"nucleus": "⁷³Ge", "count": 2, "place_Å": "3.00 -0.37 2.43", "from_the_nearest_atom_with_the_most_spin_Å": 2.54, "neighbours": "4 Ge at 2.46 to 2.54 Å", "spin_on_each_atom": {"HSE06": 0.067, "DD-PBE0": 0.058, "r²SCAN": 0.063, "PBEsol": 0.051, "PBEsol on the mesh": 0.036}, "spin_in_its_sphere_in_HSE06": {"s": 0.008, "p": 0.031, "d": 0.002}, "isotropic_a_MHz": {"HSE06": -26.3, "DD-PBE0": -21.5, "r²SCAN": -25.8, "PBEsol": -19.5, "PBEsol on the mesh": -13.4}, "axial_b_MHz": {"HSE06": -3.47, "DD-PBE0": -2.93, "r²SCAN": -3.29, "PBEsol": -2.57, "PBEsol on the mesh": -1.67}, "principal_values_in_HSE06_MHz": [-33.3, -23.3, -22.5], "axis_of_b_in_HSE06": "0.61 0.50 0.62"}, {"nucleus": "⁷³Ge", "count": 2, "place_Å": "-3.90 -1.73 -4.46", "from_the_nearest_atom_with_the_most_spin_Å": 4.31, "neighbours": "4 Ge at 2.45 to 2.49 Å", "spin_on_each_atom": {"HSE06": 0.036, "DD-PBE0": 0.033, "r²SCAN": 0.035, "PBEsol": 0.03, "PBEsol on the mesh": 0.021}, "spin_in_its_sphere_in_HSE06": {"s": 0.003, "p": 0.019, "d": 0.001}, "isotropic_a_MHz": {"HSE06": -9.3, "DD-PBE0": -7.33, "r²SCAN": -9.74, "PBEsol": -6.74, "PBEsol on the mesh": -4.97}, "axial_b_MHz": {"HSE06": -2.17, "DD-PBE0": -1.95, "r²SCAN": -2.13, "PBEsol": -1.76, "PBEsol on the mesh": -1.16}, "principal_values_in_HSE06_MHz": [-13.6, -7.29, -6.99], "axis_of_b_in_HSE06": "0.61 0.47 0.63"}, {"nucleus": "⁷³Ge", "count": 2, "place_Å": "0.36 2.41 -3.02", "from_the_nearest_atom_with_the_most_spin_Å": 4.47, "neighbours": "4 Ge at 2.46 to 2.52 Å", "spin_on_each_atom": {"HSE06": 0.013, "DD-PBE0": 0.013, "r²SCAN": 0.014, "PBEsol": 0.013, "PBEsol on the mesh": 0.02}, "spin_in_its_sphere_in_HSE06": {"s": 0.002, "p": 0.007}, "isotropic_a_MHz": {"HSE06": -5.85, "DD-PBE0": -5.1, "r²SCAN": -6.61, "PBEsol": -4.87, "PBEsol on the mesh": -5.64}, "axial_b_MHz": {"HSE06": -0.8, "DD-PBE0": -0.8, "r²SCAN": -0.86, "PBEsol": -0.77, "PBEsol on the mesh": -1.0}, "principal_values_in_HSE06_MHz": [-7.45, -5.08, -5.03], "axis_of_b_in_HSE06": "0.69 -0.42 0.59"}, {"nucleus": "⁷³Ge", "count": 2, "place_Å": "4.51 -4.56 1.13", "from_the_nearest_atom_with_the_most_spin_Å": 4.27, "neighbours": "4 Ge at 2.45 to 2.46 Å", "spin_on_each_atom": {"HSE06": 0.019, "DD-PBE0": 0.019, "r²SCAN": 0.019, "PBEsol": 0.018, "PBEsol on the mesh": 0.014}, "spin_in_its_sphere_in_HSE06": {"s": 0.001, "p": 0.011}, "isotropic_a_MHz": {"HSE06": -4.12, "DD-PBE0": -3.6, "r²SCAN": -4.46, "PBEsol": -3.54, "PBEsol on the mesh": -2.96}, "axial_b_MHz": {"HSE06": -1.21, "DD-PBE0": -1.18, "r²SCAN": -1.23, "PBEsol": -1.11, "PBEsol on the mesh": -0.82}, "principal_values_in_HSE06_MHz": [-6.55, -2.96, -2.86], "axis_of_b_in_HSE06": "0.66 -0.49 0.56"}, {"nucleus": "⁷³Ge", "count": 2, "place_Å": "1.69 -4.56 3.95", "from_the_nearest_atom_with_the_most_spin_Å": 4.31, "neighbours": "4 Ge at 2.45 to 2.46 Å", "spin_on_each_atom": {"HSE06": 0.017, "DD-PBE0": 0.016, "r²SCAN": 0.017, "PBEsol": 0.016, "PBEsol on the mesh": 0.015}, "spin_in_its_sphere_in_HSE06": {"s": 0.001, "p": 0.009}, "isotropic_a_MHz": {"HSE06": -4.01, "DD-PBE0": -3.65, "r²SCAN": -4.3, "PBEsol": -3.58, "PBEsol on the mesh": -2.86}, "axial_b_MHz": {"HSE06": -1.05, "DD-PBE0": -1.0, "r²SCAN": -1.06, "PBEsol": -0.94, "PBEsol on the mesh": -0.89}, "principal_values_in_HSE06_MHz": [-6.11, -2.99, -2.93], "axis_of_b_in_HSE06": "0.65 -0.49 0.59"}], "agreement_between_methods": {"about": "Each is against HSE06. The overlap is 1 − Σ|s − s′|/Σ(|s| + |s′|) over all atoms, and is 1 where their spins are the same. The counts and the mean are over the shells above that have a principal value of 5 MHz or more in HSE06, and the mean is of the changes' sizes, in the principal value whose axis lies nearest to that of HSE06's largest.", "DD-PBE0": {"overlap_of_the_atoms'_spins": 0.9, "shells_with_the_same_sign_of_a": "6 of 6", "same_strongest_shell": true, "mean_change_in_the_largest_principal_value_percent": 14}, "r²SCAN": {"overlap_of_the_atoms'_spins": 0.94, "shells_with_the_same_sign_of_a": "6 of 6", "same_strongest_shell": true, "mean_change_in_the_largest_principal_value_percent": 6}, "PBEsol": {"overlap_of_the_atoms'_spins": 0.83, "shells_with_the_same_sign_of_a": "6 of 6", "same_strongest_shell": true, "mean_change_in_the_largest_principal_value_percent": 20}}, "host_crystal": {"space_group": "Fd-3m", "primitive_cell_Å": ["0.0000 2.8289 -2.8289", "-2.8285 -2.8288 0.0000", "0.0000 2.8289 2.8289"], "supercell_matrix": [[3, 6, 3], [3, 0, 3], [3, 0, -3]], "nearest_image_Å": 17}, "run_times": ["a rough start in PBEsol or PBEsol+U, an HSE06 relaxation, and the couplings in HSE06 and then in the three other methods, and in PBEsol on a mesh, in VASP (216 atoms): 31,132 s on 32 vCPUs (AMD EPYC)."]}